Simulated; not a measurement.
{"formula": "Zr2TcIr", "space_group": "Fm-3m", "property": "orbital make-up of the electronic states", "method": {"name": "r²SCAN, with Löwdin's projections of the states", "program": "our DFT code", "known_error": "In our tests on 61 crystals, our DFT code and VASP agreed within 0.05 eV on a centre and 1 point on a share nine times in ten, but another choice of orbitals often changes a share by 10 to 60% of itself, and typically moves a centre by 0.1 eV, or by 0.3 for an early metal's d and 0.7 for a metal's p."}, "notes": ["Our DFT code projects the states on free atoms' orbitals, made orthogonal by Löwdin's method, and our own script averages over energy, so counts and shares are approximate.", "A shell's centre is the mean energy of the middle 80% of its filled states, over all its element's atoms, and its marks are the means around their 10% and 90% points. Its count includes its share of the bonds, so a formally empty shell has one too.", "Energies are from the Fermi level, and states are counted down to −12 eV, or −17 for Zr 4d. A shell may have gaps between its marks, so its centre is a mean and needn't be a level. Weight in a distant band can pull a mark far out, and the centre too.", "Densities of states are of both spins, and are converged to about 5%, except beside narrow peaks and in dips. Those at the Fermi level are averaged over about 0.1 eV, so beside a steep edge they take in its tail.", "The rest of the states lies in shells that aren't named, such as most elements' outer s, or in no orbital, as between the atoms. Most metals' empty p shells aren't projected on, so their neighbours' counts and shares take in part of that weight.", "These states are calculated without spin–orbit coupling, which would split Ir 5d."], "structure": {"cell": {"a": 6.556}, "sites": [["Zr", "8c", 0.25, 0.25, 0.25], ["Tc", "4a", 0, 0, 0], ["Ir", "4b", 0.5, 0.5, 0.5]], "relaxed_in": "r²SCAN", "starting_structure": "a calculated one from the Materials Project"}, "values": {"filled_shells": {"Zr 4d": {"electrons_per_atom": 3.0, "centre_eV": -3.07, "lower_mark_eV": -5.0, "upper_mark_eV": -1.2}, "Tc 4d": {"electrons_per_atom": 6.3, "centre_eV": -2.28, "lower_mark_eV": -4.3, "upper_mark_eV": -1.3}, "Ir 5d": {"electrons_per_atom": 7.9, "centre_eV": -3.75, "lower_mark_eV": -4.7, "upper_mark_eV": -1.9}}, "states_at_the_fermi_level_per_eV_per_atom": 0.22, "mean_states_per_eV_per_atom_in_ranges_from_the_fermi_level": {"−1.5 to 0 eV": 0.47, "−0.3 to 0 eV": 0.19, "0 to 0.3 eV": 0.38, "0 to 1.5 eV": 0.91}, "shares_at_the_fermi_level_percent": {"Zr 4d": 44, "Tc 4d": 24, "Ir 5d": 13, "the rest": 20}, "states_at_the_fermi_level_per_eV_per_atom_of_its_element": {"Zr 4d": 0.2, "Tc 4d": 0.21, "Ir 5d": 0.12}}, "ground_state": {"method": "r²SCAN", "program": "our DFT code", "energy_above_hull_meV_per_atom": 0, "magnetic_order": "none"}, "notes_on_the_results": {"notes": ["Within 1.5 eV of the Fermi level the density of states, per eV and atom and averaged over about 0.1 eV, is highest (1.56) at the upper end of that range. Within 1.5 eV of the Fermi level it is lowest (0.16) at −0.45 eV."]}, "run_times": {"this_property": ["Our DFT code, r²SCAN single point with density of states (4 atoms, 9×9×9 k-mesh, 17×17×17 k-mesh for the density of states): 6 s on 4 vCPUs (AMD EPYC)."]}}